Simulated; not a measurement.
{"conductor": "TiSi2 (C54)", "space_group": "Fddd", "boundary": "(131) twin boundary", "disorientation_deg": 67, "guest": "Si in place of Ti", "series": ["The resistance that guests add to the (131) twin boundary of TiSi2 (C54)", "The resistance that Si adds to conductors' grain boundaries"], "method": "Landauer transmission at zero bias between two semi-infinite perfect crystals, from plane-wave PAW DFT in our DFT code, in r²SCAN, PBEsol and LAK (the meta-GGA of Lebeda, Aschebrock and Kümmel), all on one structure. The junction's potential comes from a slab of 132 atoms, with about 15 Å or more of each crystal, k-points that span 38 Å or more, a Gaussian smearing of 0.1 eV and no search for lower electronic states. Each crystal's potential comes from a bulk run of its own. The plane waves fade out smoothly around 360 eV in r²SCAN, 330 eV in PBEsol and 570 eV in LAK. The conductance per area, G, is averaged over the electrons' energies at 300 K, with the atoms at rest, and is summed over 799 inequivalent k-points in r²SCAN, which the program refined. With G₁ and G₂ the perfect crystals' ballistic conductances, the specific resistance is 1/G − (1/G₁ + 1/G₂)/2, a formula that takes the arriving electrons' directions to be randomised. 1 fΩ m² is 10⁻¹⁵ Ω m². Those sizes and methods are of the cell with 2.74 guests per nm². The clean boundary has the same cutoffs, in its own repeat.", "structure_found_by": "The clean boundary is flat, ordered and at 0 K. 1,175 trials on interatomic potentials, ranked by the learned potential PET-MAD, proposed its forms, at the crystal's own composition. r²SCAN relaxed the best in a periodic bicrystal, whose boundaries are about 14 Å apart, and this is the lowest that ended soundly, or the simplest that ties with it. It was then set between two perfect crystals at r²SCAN's lattice, which were held at the offset of that bicrystal's grains, and r²SCAN relaxed the 21 Å between them again, in a slab with about 7 Å or more of each. At 1.37 guests per nm², a learned potential proposed the guest's sites, r²SCAN relaxed 7 of them, and the lowest sound one was taken. Each denser cell starts from that site in a smaller repeat, with no new search, so it needn't be the lowest form at its coverage, and whether it would form wasn't calculated. Every cell was relaxed as a bicrystal with guests at one of its two boundaries, whose grains could part and slide, and then between perfect crystals as the clean one was. The guests are an ordered array, and not a random one. The dilute guest had no moment over 0.1 μB, so no cell has spin.", "tests": "On 15 ordered grain boundaries in 11 conductors, 25 Å of each crystal in the slab changed the resistance by at most 0.5%. Relaxing a region about 10 Å thicker around each of those boundaries changed its resistance by at most 2%. As a second code, SIESTA with TBtrans repeated 200 of our smaller ordered boundaries in PBEsol, on the same structures and by the same formula. Of those, 95 had a guest, and 183 were drawn at random. It gave no result on 2 more. Our DFT code's whole resistance differed from SIESTA's by a median 1.3%, and by at most 20%. In seven null tests, in which the guest was the host's own atom in a shaken supercell, the resistance came within 1.5% of the clean boundary's, and our margin for a real change is twice that. Without the refined run, what the guests add in the main method moved by a median 0.2% of the clean boundary's resistance, and by at most 3%, in 51 cells of 19 cases. A null test at copper's coherent twin was then 3.6% off, so without that run the margin is 7% at a boundary that reflects under a tenth.", "lab_check": "We found no usable measurement of what a known amount of an impurity adds to a boundary's resistance. On elemental metals' clean boundaries this method missed its lab check, as in earlier studies, since real polycrystals resisted up to several times as much.", "the_dilute_site": {"about": "In r²SCAN, PBEsol and RPBE, on r²SCAN's structures, scaled to each method's lattice, at a fixed length and at 0 K. A negative energy favours the boundary over the guest's lowest such site in the bulk. In 20 tests, twice the area moved such an energy by about 0.04 eV on average (3 to 6% of the mean size), and by 0.2 eV at most. The lab check above isn't of these energies.", "sort": "in place of Ti", "distance_from_the_boundary's_plane_A": 1.42, "segregation_energy_eV": {"r²SCAN": -1.22, "PBEsol": -1.17, "RPBE": -1.17}}, "by_coverage": [{"guests_per_nm2": 1.37, "guests'_spacing_along_their_rows_and_between_those_A": [8.3, 8.8], "doubts": ["Some of these results are doubtful; see the notes after them."], "results": {"r²SCAN": {"specific_resistance_fOhm_m2": 1.81, "conductance_per_fOhm_m2": 0.2934, "perfect_crystal's_ballistic_conductance_per_fOhm_m2": 0.624, "percent_of_channels_reflected": 53.0, "program's_estimate_of_the_k_sum's_error_in_the_conductance_percent": 0.7}, "PBEsol": {"specific_resistance_fOhm_m2": 1.79, "conductance_per_fOhm_m2": 0.2946, "perfect_crystal's_ballistic_conductance_per_fOhm_m2": 0.624, "percent_of_channels_reflected": 52.8, "program's_estimate_of_the_k_sum's_error_in_the_conductance_percent": 0.7}, "LAK": {"specific_resistance_fOhm_m2": 1.78, "conductance_per_fOhm_m2": 0.2966, "perfect_crystal's_ballistic_conductance_per_fOhm_m2": 0.628, "percent_of_channels_reflected": 52.8, "program's_estimate_of_the_k_sum's_error_in_the_conductance_percent": 0.7}}, "clean_boundary's_specific_resistance_fOhm_m2": {"r²SCAN": 1.94, "PBEsol": 1.92, "LAK": 1.91}, "added_resistance_fOhm_m2": {"r²SCAN": -0.14, "PBEsol": -0.13, "LAK": -0.13}, "added_as_percent_of_the_clean": {"r²SCAN": -7, "PBEsol": -7, "LAK": -7}, "agreement": "All 3 methods with a value have it lower the resistance, by 7%.", "in_r²SCAN": {"guest's_neighbours_within_1.25_times_its_shortest_bonds_A": {"Si": [2.46, 2.48, 2.49, 2.54, 2.6, 2.62, 2.62, 2.8, 3.06], "Ti": [2.75, 2.84]}, "widening_over_the_clean_boundary_A": 0.02, "grains'_slide_from_the_start_A": 0.03, "largest_change_in_a_distance_under_3.5_A_from_the_start_A": 0.04, "guest's_Bader_charge_e": -0.19}, "notes_on_the_results": {"doubts": ["In r²SCAN and PBEsol and LAK this cell or the clean one lacks the second, refined self-consistent run, so their difference is less sure."]}}, {"guests_per_nm2": 2.74, "guests'_spacing_along_their_rows_and_between_those_A": [4.9, 7.5], "doubts": ["Some of these results are doubtful; see the notes after them."], "results": {"r²SCAN": {"specific_resistance_fOhm_m2": 1.81, "conductance_per_fOhm_m2": 0.2926, "perfect_crystal's_ballistic_conductance_per_fOhm_m2": 0.624, "percent_of_channels_reflected": 53.1, "program's_estimate_of_the_k_sum's_error_in_the_conductance_percent": 0.6}, "PBEsol": {"specific_resistance_fOhm_m2": 1.81, "conductance_per_fOhm_m2": 0.293, "perfect_crystal's_ballistic_conductance_per_fOhm_m2": 0.623, "percent_of_channels_reflected": 53.0, "program's_estimate_of_the_k_sum's_error_in_the_conductance_percent": 0.7}, "LAK": {"specific_resistance_fOhm_m2": 1.78, "conductance_per_fOhm_m2": 0.2965, "perfect_crystal's_ballistic_conductance_per_fOhm_m2": 0.628, "percent_of_channels_reflected": 52.8, "program's_estimate_of_the_k_sum's_error_in_the_conductance_percent": 0.6}}, "clean_boundary's_specific_resistance_fOhm_m2": {"r²SCAN": 1.94, "PBEsol": 1.92, "LAK": 1.91}, "added_resistance_fOhm_m2": {"r²SCAN": -0.13, "PBEsol": -0.11, "LAK": -0.13}, "added_as_percent_of_the_clean": {"r²SCAN": -7, "PBEsol": -6, "LAK": -7}, "agreement": "All 3 methods with a value have it lower the resistance, by 6% to 7%.", "in_r²SCAN": {"guest's_neighbours_within_1.25_times_its_shortest_bonds_A": {"Si": [2.47, 2.47, 2.5, 2.59, 2.6, 2.61, 2.63, 2.91, 3.01], "Ti": [2.78, 2.93]}, "widening_over_the_clean_boundary_A": 0.05, "grains'_slide_from_the_start_A": 0.14, "largest_change_in_a_distance_under_3.5_A_from_the_start_A": 0.12, "guest's_Bader_charge_e": -0.19}, "notes_on_the_results": {"doubts": ["In r²SCAN and PBEsol and LAK this cell or the clean one lacks the second, refined self-consistent run, so their difference is less sure."]}}], "the_boundary": {"about": "In r²SCAN, for the clean boundary in the periodic bicrystal. A bond joins unlike atoms within 3.47 Å. An atom is disturbed if its neighbours lie, as a root mean square, over a tenth of the shortest bond from their places in either grain.", "lattice_constants_A": [4.779, 8.228, 8.521], "energy_J_m2": 0.543, "excess_volume_A3_per_A2": -0.03, "repeat's_area_A2": 36.6, "the_boundary's_plane_is": "no mirror or glide plane", "disturbed_atoms_per_nm2": 32.8, "net_bonds_missing_per_nm2": 2.7, "shortest_distances_A": {"bicrystal": {"Si–Si": 2.42, "Si–Ti": 2.49, "Ti–Ti": 3.11}, "bulk": {"Si–Si": 2.52, "Si–Ti": 2.55, "Ti–Ti": 3.19}}}, "structure_at_2.74_guests_per_nm2": {"guest's_place_among_the_atoms_between_counted_from_0": 32, "repeat_in_the_plane_A": [[4.885, 0.0, 0.0], [1.3787, 7.4844, 0.0]], "lower_crystal": {"fills_the_heights_below_A": 2.987, "vectors_A": [[-4.885, 0.0, 0.0], [-1.3787, -7.4844, 0.0], [-2.5475, -3.482, 2.2912]], "atoms_A": [["Ti", 2.503, 3.421, 12.438], ["Ti", 3.777, 4.032, 9.574], ["Si", 5.05, 3.907, 5.593], ["Si", 5.05, 5.377, 7.827], ["Si", 3.777, 2.505, 7.254], ["Si", 3.777, 5.558, 11.894]]}, "atoms_between_A": [["Si", 3.882, 4.857, 3.25], ["Ti", 5.052, 2.383, 3.274], ["Si", 2.712, 7.388, 3.308], ["Si", 1.437, 5.991, 4.967], ["Ti", 2.608, 3.511, 4.996], ["Si", 3.778, 1.038, 5.025], ["Si", 1.336, 1.376, 5.538], ["Ti", 3.879, 6.384, 5.563], ["Si", 5.051, 3.904, 5.592], ["Si", 3.779, 2.502, 7.251], ["Ti", 0.065, 0.027, 7.287], ["Si", 2.602, 5.038, 7.309], ["Si", 5.048, 5.382, 7.825], ["Ti", 1.333, 2.902, 7.871], ["Si", 2.509, 0.423, 7.887], ["Si", 2.614, 6.51, 9.532], ["Ti", 3.77, 4.024, 9.556], ["Si", 4.95, 1.551, 9.615], ["Si", 2.512, 1.887, 10.103], ["Si", 1.328, 4.428, 10.152], ["Ti", 5.053, 6.906, 10.201], ["Si", 4.909, 3.055, 11.819], ["Ti", 1.283, 0.545, 11.862], ["Si", 3.772, 5.537, 11.936], ["Si", 1.356, 5.816, 12.329], ["Ti", 2.461, 3.404, 12.429], ["Si", 3.715, 1.068, 12.59], ["Si", 0.972, 1.95, 14.074], ["Si", 3.659, 6.924, 14.1], ["Ti", 4.922, 4.499, 14.143], ["Si", 1.329, 6.477, 14.818], ["Si", 2.515, 4.059, 14.885], ["Si", 3.571, 1.254, 15.173], ["Si", 4.908, 2.926, 16.411], ["Ti", 1.219, 0.442, 16.407], ["Si", 3.78, 5.47, 16.407], ["Ti", 1.343, 5.005, 17.036], ["Si", 2.434, 2.604, 17.077], ["Si", 5.068, 7.38, 17.269], ["Si", 4.97, 1.439, 18.751], ["Ti", 3.787, 3.882, 18.77], ["Si", 2.607, 6.354, 18.825], ["Ti", 2.527, 1.021, 19.327], ["Si", 5.05, 6.004, 19.356], ["Si", 1.347, 3.501, 19.382], ["Si", 2.621, 4.89, 21.041], ["Ti", 1.454, 7.361, 21.064], ["Si", 3.789, 2.349, 21.101], ["Si", 1.347, 2.012, 21.606], ["Ti", 5.059, 4.485, 21.637], ["Si", 3.896, 6.974, 21.673], ["Si", 3.79, 0.884, 23.325], ["Ti", 2.621, 3.364, 23.35], ["Si", 1.452, 5.837, 23.382]], "upper_crystal": {"fills_the_heights_above_A": 23.644, "vectors_A": [[4.885, 0.0, 0.0], [1.3787, 7.4844, 0.0], [2.5475, 3.482, 2.2912]], "atoms_A": [["Ti", 3.894, 3.97, 26.221], ["Ti", 2.621, 3.36, 23.357], ["Si", 1.347, 3.484, 19.376], ["Si", 1.347, 2.015, 21.61], ["Si", 2.621, 4.886, 21.038], ["Si", 2.621, 1.833, 25.677]]}}, "run_times": ["r²SCAN relaxation between two leads, in our DFT code (90 atoms): 16 s on one H200.", "r²SCAN relaxation of a bicrystal and its third vector, in our DFT code, 2 runs (144 atoms): 217 to 300 s each on 32 vCPUs (AMD EPYC 9755, Intel Xeon).", "r²SCAN relaxation between two leads, in our DFT code, 2 runs (90 to 180 atoms): 111 to 461 s each on 32 vCPUs (Intel Xeon).", "r²SCAN transmission in our DFT code, 3 runs (132 to 264 atoms): 889 to 2,347 s each on 32 vCPUs (AMD EPYC, Intel Xeon).", "PBEsol transmission in our DFT code, 3 runs (132 to 264 atoms): 740 to 3,410 s each on 32 vCPUs (AMD EPYC, AMD EPYC 9755).", "LAK transmission in our DFT code, 3 runs (132 to 264 atoms): 2,432 to 14,052 s each on 32 vCPUs (Intel Xeon).", "r²SCAN relaxation of a bicrystal and its third vector, in our DFT code, 2 runs (72 atoms): 118 to 142 s each on 16 vCPUs (AMD EPYC 9755, Intel Xeon Platinum 8375C)."]}